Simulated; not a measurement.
{"property": "capture of carriers at a defect's level", "host": "β-Si₃N₄", "formula": "Si3N4", "space_group": "P6_3/m", "defect": "Al on a site of Si next to C on a site of N", "symbol": "Al_Si–C_N", "level": "(+1/0)", "lies_on": "site 1 of N's 2 kinds (3 Si at a mean 1.73 Å in the crystal)", "series": ["Capture at the levels of Al_Si–C_N in β-Si₃N₄", "Capture at the (+1/0) level of Al_Si in β-Si₃N₄, alone and with a neighbouring defect", "Capture at the (+1/0) level of C_N in β-Si₃N₄, alone and with a neighbouring defect"], "method": "Every value is calculated by DFT, and not measured, in our plane-wave PAW DFT code. Each is under its method's name: the screened hybrid HSE06; DD-r²SCAN, which is r²SCAN with a share of 1/ε∞ = 0.248 of unscreened exact exchange; the middle-range hybrid HISS; or plain r²SCAN, whose gap is too narrow. The cell has 168 sites, on r²SCAN's lattice, with one mean-value k-point and smooth cutoffs centred on 480 eV (HSE06 and HISS) and 510 eV (DD-r²SCAN and r²SCAN). Each charge's start came from a search of many sites, shapes and spins in r²SCAN and HSE06, on an earlier build. HSE06 relaxed those starts. To find two states that a downhill path joins, one charge's structure is then given the other charge and relaxed. Each method relaxed both states at those spins, and followed each along the line through the minima, with closed shells kept unpolarised. Lower electronic states were searched for at both minima's structures, and not at the other points. The points take a looser SCF tolerance than the default, which moved a test's energy by under 0.2 meV. Where the carrier leaves its orbital on the defect, the difference of the two curves is extended as a straight line. Levels have Kumagai and Oba's correction (Phys. Rev. B 89, 195205), and count from that method's own band edges. The ions beyond the cell are added, as a second vibration that a point charge displaces, to the relaxation energies, Huang–Rhys factors, light, barriers and cross-sections. Cross-sections follow Alkauskas, Yan and Van de Walle (Phys. Rev. B 90, 075202), on each method's anharmonic curves. All take HSE06's electron–phonon coupling with the bands within 26 meV of the edge, uncorrected for the cell's charge, and a point charge's Sommerfeld factor at HSE06's harmonic mean mass. That analysis is by our own code. There is no spin–orbit coupling, dispersion term, vibrational entropy or narrowing of the gap by vibrations.", "lab_check": {"result": "This kind missed most of the marks that were set before it was compared with measurements. Only its levels passed. The figures are HSE06's, mostly for Si, Ge and GaN, and no gate oxide or silicon nitride was checked.", "levels": "Passed in HSE06 and DD-r²SCAN, and missed in the other two. 55 of 57 were found, and missed by 0.13 eV on average (10% of the gap), and by up to 0.67. DD-r²SCAN's missed by 0.13, HISS's by 0.18 and r²SCAN's by 0.28. Differences within a host missed by 0.14 eV, which is 90% of their mean size, though those over 0.2 eV had the right sign in 93% of pairs. The only three in oxides (Ga₂O₃ and ZnO) were all about 0.4 eV too shallow (34 to 71% of their depth). HSE06's gaps of GaN and AlN are 8% too narrow, and the other hybrids' 5 to 16% too wide. Oxides' gaps may be further off.", "relaxation_energies": "Missed. 20 were too large by 0.17 eV on average (53% of the measured mean), as an offset and not a factor, and the other hybrids' were larger still. In GaN about 0.07 eV of that comes from how the measured ones are defined. Changes within a host were good to 28%, and those over 0.1 eV had the right sign in 96% of pairs. Ten phonon energies were 37% too low, largely as they leave out the ions beyond the cell.", "light": "Missed. All 16 energies were too low, by 0.45 eV on average (17%; DD-r²SCAN's missed by 12% and HISS's by 11%) and by up to 1.3 in ZnO, though changes over 0.2 eV within a host all had the right sign. Ten widths in GaN were within 11% on average, but their order was unreliable.", "cross_sections": "Missed badly. 30 of 44 got a value. The 16 that release under three times their relaxation energy were off by a median factor of 10, and by up to 10⁵. The other 14 were off by a median factor of about 6,000, and by up to 10¹⁰ or more, nearly all too low, as were all 7 at attractive centres.", "barriers": "Missed. The cross-sections' own had a value for only 11, which missed by 0.02 eV on average, or as much as their size. Of the 16 classical barriers on the curves, 8 were under 0.1 eV, and the rest were 0.12 to 2.3 eV. So a high barrier or a small cross-section here doesn't show that the real capture is slow."}, "known_error": "A random sample, of 69 levels of 25 defects, was repeated in HSE06 in a cell about twice as large, at one k-point. In gaps over 2 eV the levels moved by 0.3% of the gap on average, the relaxation energies by 1.5% of their mean and the barriers by 5% of theirs. In narrower gaps those were 1.3%, 7% and 27%, the last mostly in a few cases. Cross-sections typically moved under twofold, but at worst by over 10⁵ (in Ge). By the later, fuller set of those repeats, about one in nine distances between the minima, and one in seven Huang–Rhys factors, moved by 10% or more. Searching 26 crossings in all coordinates changed their barriers by about 20% of their mean, and lowered 5 by over 0.1 eV. In a small cell, VASP's HSE06 repeated 172 sums of the two relaxation energies to 0.3% of their mean in the wider gaps, and to 0.5% in the narrower. In one more it ended in another electronic state, and was 55% higher. A barrier that rests on an extended curve is rough. Searching 61 defects again, with three times the random moves, found a lower state at 7 of their 183 stable charges (4%).", "definitions": "Q is the mass-weighted distance along the straight line from the higher charge's minimum (x = 0) to the lower's (x = 1). A charge's relaxation energy is its energy at the other's structure above its own minimum. Its phonon energy is from the cell's curvature along Q about that minimum, and its Huang–Rhys factor counts the phonons in its relaxation. A barrier on the curves is the least classical energy at which the two states meet, with the carrier at its band's edge. Tunnelling or a crossing off the line can make a real activation energy far lower, and a repulsive centre's field adds to it. Marcus's is (released − λ)²/4λ, for the mean relaxation energy λ, where the two are within twofold. A capture is inverted if it releases more than the final charge's relaxation energy. Light's energies are vertical ones, between the level and that band's edge. They're given where they lie in the gap and both charges keep the carrier on the defect, and don't show that it glows. A width is at half height, for a Gaussian. It takes one vibration along the line for all those in the cell, and so is narrower than they would give wherever soft and stiff ones both take part. A cross-section is for direct capture by many phonons alone, into one final structure, and is the coefficient over √(3kT/m), with the density-of-states mass. It leaves out capture through excited or hydrogen-like states, other vibrations, Auger capture and light, so a real one can be far larger. The carrier is taken to be in its band, though many oxides trap holes by themselves. A host's atom between the sites, with an empty site beside it, has sometimes just swung aside by about 1 Å, with its bonds whole. A small v is a vacancy.", "notes_with_values_in_HSE06_unless_they_name_another_method": ["Some of these results are doubtful; see the notes after them."], "band_gap_eV": {"HSE06": 5.77, "DD-r²SCAN": 6.95, "HISS": 6.62, "r²SCAN": 4.99}, "level_above_valence_band_eV": {"HSE06": 0.23, "DD-r²SCAN": 0.8, "HISS": 0.69, "r²SCAN": -0.28}, "distance_between_the_minima_u½Å": {"HSE06": 1.28, "DD-r²SCAN": 1.4, "HISS": 1.47, "r²SCAN": 1.16}, "longest_move_of_an_atom_Å": {"HSE06": 0.15, "DD-r²SCAN": 0.18, "HISS": 0.2, "r²SCAN": 0.14}, "part_of_each_relaxation_energy_from_ions_beyond_the_cell_eV": 0.21, "states": [{"charge": 1, "net_spin_μB": 1, "structure_in_HSE06": "One C lies 0.81 Å from a 3-fold site of N, with 1 N at 1.54 Å, 2 Si at 1.93 Å and 1 Al at 2.26 Å. One Al lies on a 4-fold site of Si, with 3 N at 1.78 to 1.79 Å and 1 C at 2.26 Å. Those two atoms are 2.26 Å apart.", "relaxation_is_a_rough_one_from_an_extended_curve_in": "HSE06, DD-r²SCAN and r²SCAN", "relaxation_energy_eV": {"HSE06": 0.84, "DD-r²SCAN": 1.0, "HISS": 1.05, "r²SCAN": 0.8}, "phonon_energy_meV": {"HSE06": 57, "DD-r²SCAN": 57, "HISS": 56, "r²SCAN": 56}, "Huang_Rhys_factor": {"HSE06": 13.0, "DD-r²SCAN": 15.0, "HISS": 17.0, "r²SCAN": 12.0}}, {"charge": 0, "net_spin_μB": 0, "structure_in_HSE06": "One C lies 0.69 Å from a 3-fold site of N, with 1 N at 1.67 Å, 2 Si at 1.87 Å and 1 Al at 1.99 Å. One Al lies on a 4-fold site of Si, with 3 N at 1.82 to 1.83 Å and 1 C at 1.99 Å. Those two atoms are 1.99 Å apart.", "relaxation_energy_eV": {"HSE06": 1.06, "DD-r²SCAN": 1.21, "HISS": 1.28, "r²SCAN": 0.94}, "phonon_energy_meV": {"HSE06": 71, "DD-r²SCAN": 72, "HISS": 72, "r²SCAN": 71}, "Huang_Rhys_factor": {"HSE06": 14.0, "DD-r²SCAN": 16.0, "HISS": 17.0, "r²SCAN": 12.0}}], "electron_capture": {"reaction": "Al_Si–C_N(+1) + e⁻ → Al_Si–C_N(0)", "centre": "attractive", "energy_released_eV": {"HSE06": 5.54, "DD-r²SCAN": 6.15, "HISS": 5.93, "r²SCAN": 5.27}, "barrier_on_the_curves_eV": {"HSE06": "over 2.5", "DD-r²SCAN": "over 2.5", "HISS": "over 2.5", "r²SCAN": "over 2.5"}, "Marcus's_barrier_eV": {"HSE06": "over 2.5", "DD-r²SCAN": "over 2.5", "HISS": "over 2.5", "r²SCAN": "over 2.5"}, "emitted_light_eV": {"HSE06": 4.48, "DD-r²SCAN": 4.94, "HISS": 4.65, "r²SCAN": 4.33}, "its_width_at_0_K_eV": {"HSE06": 0.68, "DD-r²SCAN": 0.71, "HISS": 0.72, "r²SCAN": 0.67}, "doubts_on_the_cross_section": "In HSE06 the capture releases over three times its relaxation energy, where one vibration gives far too little, and other routes usually take over. An attractive centre often captures much faster through its hydrogen-like states.", "direct_multiphonon_cross_section_at_300_K_cm²": {"HSE06": "under 1e-24", "DD-r²SCAN": "under 1e-24", "HISS": "under 1e-24", "r²SCAN": "under 1e-24"}, "in_HSE06": {"coupling_eV_per_u½Å": 0.0089, "coupling_taken_at": "Al_Si–C_N(+1)", "Sommerfeld_factor_at_300_K": 14.0}}, "hole_capture": {"reaction": "Al_Si–C_N(0) + h⁺ → Al_Si–C_N(+1)", "centre": "neutral", "energy_released_eV": {"HSE06": 0.23, "DD-r²SCAN": 0.8, "HISS": 0.69, "r²SCAN": -0.28}, "barrier_rests_on_an_extended_curve_in": "DD-r²SCAN and r²SCAN", "barrier_on_the_curves_eV": {"DD-r²SCAN": 0.01, "HISS": 0.04}, "Marcus's_barrier_eV": {"HSE06": 0.14, "DD-r²SCAN": 0.02, "HISS": 0.05, "r²SCAN": 0.38}, "absorbed_light_that_frees_the_carrier_eV": {"HSE06": 1.29, "DD-r²SCAN": 2.01, "HISS": 1.98, "r²SCAN": 0.66}, "direct_multiphonon_cross_section_at_300_K_cm²": {"HSE06": 1.5e-17, "DD-r²SCAN": 7.9e-16, "HISS": 4.2e-16, "r²SCAN": 2.5e-22}, "its_range_among_the_hybrids_in_decades": 1.7, "in_HSE06": {"coupling_eV_per_u½Å": 0.017, "coupling_taken_at": "Al_Si–C_N(+1)", "Sommerfeld_factor_at_300_K": 1.0, "coefficient_at_300_K_cm³_per_s": 1.8e-10, "cross_section_cm²": {"150 K": 1.3e-17, "450 K": 2.3e-17}, "its_activation_energy_near_300_K_eV": 0.02}}, "agreement_between_methods": {"the_level_lies": {"in the gap's lower half": "HSE06, DD-r²SCAN and HISS", "outside the gap": "r²SCAN"}, "the_lower_barrier_on_the_curves_is": {"the hole's": "HSE06, DD-r²SCAN, HISS and r²SCAN"}, "the_electron's_capture_is": {"inverted": "HSE06, DD-r²SCAN, HISS and r²SCAN"}, "the_hole's_capture_is": {"not inverted": "HSE06, DD-r²SCAN, HISS and r²SCAN"}, "range_of_λ_among_the_hybrids_as_percent_of_its_mean": 20}, "atoms_in_HSE06": {"orbital_that_takes_the_carrier": "By Löwdin's projections at x = 0.5 and one k-point, which can make like atoms differ, it has 50% on C1 (mostly p), 8% on N3 (mostly p), 7% on N6 (mostly p) and 6% on Al1 (mostly p), and 2% on the half of the atoms that is furthest from the defect.", "bonds_and_near_distances_that_change_most_Å_from_+1_to_0": ["C1–Al1 2.255 → 1.992", "N1–C1 1.541 → 1.665", "Si2–C1 1.932 → 1.869", "Si1–C1 1.926 → 1.866", "N2–Al1 1.782 → 1.826", "Si3–N1 1.957 → 1.914"], "columns": "atom | place at x = 0, in Å from the defect's middle | move to x = 1, in Å | moments at x = 0 and 1, in μB | Bader charges likewise", "nearest_atoms": ["C1 | 0.84 -0.64 0.40 | -0.07 0.05 -0.11 | 0.48 0.00 | -1.29 -1.85", "Al1 | -0.84 0.64 -0.40 | 0.11 -0.09 0.04 | 0.08 0.00 | 2.48 2.48", "N1 | 0.75 -0.59 1.94 | -0.02 0.03 0.02 | 0.04 0.00 | -1.90 -1.96", "N2 | -0.68 1.52 -1.94 | 0.00 -0.02 0.03 | 0.01 0.00 | -2.41 -2.40", "N3 | -2.13 -0.60 -0.40 | -0.04 0.03 0.00 | 0.05 0.00 | -2.38 -2.41", "N4 | -0.74 1.56 1.13 | -0.06 0.02 0.01 | 0.04 0.00 | -2.39 -2.40", "Si1 | 0.47 -2.39 -0.31 | 0.04 0.05 0.00 | 0.03 0.00 | 3.12 3.12", "Si2 | 2.41 0.23 -0.31 | -0.04 -0.05 0.01 | 0.04 0.00 | 3.12 3.11", "N5 | 3.31 -0.22 1.08 | 0.00 0.00 0.01 | 0.04 0.00 | -2.37 -2.40", "N6 | 2.09 -3.00 -0.39 | 0.01 -0.04 -0.01 | 0.06 0.00 | -2.36 -2.40", "Si3 | -0.76 0.55 2.46 | 0.01 0.00 -0.01 | 0.02 0.00 | 3.15 3.15"]}, "curves_in_HSE06": {"columns": "x | Q in u½Å | the cell's energy in eV above its own minimum, of Al_Si–C_N(+1) | of Al_Si–C_N(0). Brackets mark a point that the curve leaves out, as one charge's electrons are changing their state there or before it, and a dash one that wasn't obtained.", "points": ["-2.00 | -2.56 | 2.604 | 6.286", "-1.47 | -1.88 | 1.401 | 4.453", "-0.96 | -1.23 | 0.600 | 2.952", "-0.47 | -0.60 | 0.141 | 1.739", "0.00 | 0.00 | 0.000 | 0.854", "0.25 | 0.32 | 0.040 | 0.496", "0.50 | 0.64 | 0.159 | 0.228", "0.75 | 0.96 | 0.352 | 0.059", "1.00 | 1.28 | (0.441) | 0.000", "1.39 | 1.77 | (0.591) | 0.158", "1.75 | 2.23 | (1.048) | 0.626", "2.09 | 2.67 | (1.842) | 1.431", "2.43 | 3.10 | (3.037) | 2.638"]}, "host_crystal": {"primitive_cell_Å": ["0.0000 0.0000 -2.9061", "3.8027 -6.5865 0.0000", "-7.6055 0.0000 0.0000"], "supercell_matrix": [[0, 2, 1], [0, 1, -1], [-4, -1, 0]], "nearest_image_Å": 13.2, "means_over_directions_in_r²SCAN": {"optical_permittivity": 4.02, "static_permittivity": 7.75, "mean_longitudinal_optical_phonon_meV": 130}, "masses_of_one_band_and_valley_in_HSE06": {"electron": {"density_of_states": 0.71, "harmonic_mean": 0.47}, "hole": {"density_of_states": 1.0, "harmonic_mean": 0.96}}}, "notes_on_the_results": {"notes_with_values_in_HSE06_unless_they_name_another_method": ["In r²SCAN the level lies outside the gap, so one of the two charges would give up its carrier to a band."]}, "run_times": ["HSE06 relaxation and search for lower electronic states in our DFT code, 3 runs (168 atoms): 18 to 29 s each on one H100.", "HSE06 in our DFT code: both charges' relaxations, the points of both curves, and the searches for lower electronic states (168 atoms): 140 s on one H100.", "HSE06 relaxation of the perfect supercell, and band edges in the primitive cell, in our DFT code (168 atoms): 27 s on one H200.", "HSE06 electron–phonon couplings with the band edges in our DFT code (168 atoms): 100 s on one H100.", "DD-r²SCAN in our DFT code: both charges' relaxations, the points of both curves, and the searches for lower electronic states (168 atoms): 184 s on one H100.", "DD-r²SCAN relaxation of the perfect supercell, and band edges in the primitive cell, in our DFT code (168 atoms): 17 s on one H200.", "HISS in our DFT code: both charges' relaxations, the points of both curves, and the searches for lower electronic states (168 atoms): 256 s on one H100.", "HISS relaxation of the perfect supercell, and band edges in the primitive cell, in our DFT code (168 atoms): 37 s on one H200.", "r²SCAN in our DFT code: both charges' relaxations, the points of both curves, and the searches for lower electronic states (168 atoms): 561 s on 32 vCPUs (AMD EPYC 9755).", "r²SCAN relaxation of the perfect supercell, and band edges in the primitive cell, in our DFT code (168 atoms): 12 s on 32 vCPUs (AMD EPYC)."]}